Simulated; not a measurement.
{"formula": "SrTi(PO4)2", "space_group": "C2/c", "property": "vacancy", "of": {"defect": "P vacancy", "charge": 0}, "method": {"name": "r²SCAN supercell, relaxed in a fixed cell", "program": "dft", "known_error": "In 25 pure metals the vacancy's energy was 0.3 eV from the measured one on average and up to 1.1 eV off, and five vacancies other than O's in compounds with a gap were 0.2 to 1.1 eV too low; no alloy or metallic compound was checked, and of magnetic compounds only two oxides, whose O vacancies were 0.3 and 0.9 eV too high."}, "notes": ["It is in a supercell of 120 atoms that repeats every 11.3 Å.", "In the compound the chemical potential of P is at most its element's, and wherever it is lower, the vacancy costs less by as much.", "Only the neutral defect was calculated, though in a crystal with a gap a charged one may cost less.", "The remaining notes are on the crystal's structure and ground state.", "In a wide-gap oxide of Ti, V, Nb, Ta, Mo or W, the gap in r²SCAN is typically 0 to 15% below the measured edge of absorption, by our tests."], "structure": {"cell": {"a": 16.503, "b": 5.186, "c": 8.154, "beta": 116.66}, "sites": [["Sr", "4e", 0, 0.6839, 0.25], ["Ti", "4c", 0.25, 0.25, 0], ["P", "8f", 0.1422, 0.2375, 0.256], ["O", "8f", 0.0483, 0.2825, 0.1036], ["O", "8f", 0.1455, 0.0227, 0.8525], ["O", "8f", 0.1653, 0.4591, 0.3986], ["O", "8f", 0.2164, 0.2307, 0.1917]], "relaxed_in": "r²SCAN", "starting_structure": "a measured one from the Crystallography Open Database"}, "values": {"formation_energy_with_its_atom_put_in_its_element_eV": 11.62, "the_same_with_no_atom_moved_eV": 16.64, "element_as": "black P (space group Cmce; measured enthalpies usually start from red P or else from white P, which lies higher)", "change_of_net_moment_muB": 1.0}, "ground_state": {"method": "r²SCAN", "program": "dft", "energy_above_hull_meV_per_atom": 0, "magnetic_order": "none"}, "notes_on_the_results": {"notes": ["Relaxing moves the nearest atoms: 4 O by between 0.51 Å inwards and 0.21 Å outwards. That counts only the distance from the site, and the whole move is up to 1.67 Å. The distances that shorten by 0.4 Å or more, to under 3.6 Å, are 2 O–O from 2.53 to 1.34 Å, 1 O–Ti from 3.79 to 2.96 Å, 1 O–Ti from 4.42 to 3.06 Å, 1 O–O from 3.40 to 2.67 Å, 1 O–O from 4.50 to 2.82 Å, 1 O–O from 4.81 to 3.55 Å and 1 more, which may include new bonds.", "The crystal's gap in r²SCAN is 3.22 eV, and the vacancy leaves 2.0 electrons in it, about 0.4 eV above the valence band, and 1.0 empty states in it, about 2.0 eV above the valence band. Further filled levels lie up to about 0.3 eV above the valence band.", "A learned potential (PET-OMat) gave DFT its first guess. It also pushed the atoms around this vacancy to look for other minima, and the lowest that it reached in that way led DFT to the same energy as another starting structure. DFT also started from the undistorted crystal, and that gave the form that counts. Ten further starting structures for DFT had a new bond or two between the vacancy's anions, or one anion moved into the empty site. Those gave no clearly lower form. Also relaxed: the same site from a starting structure with bonded anions, 0.10 eV higher (its largest move is O's 1.58 Å, its shortest new contact is O–O at 1.31 Å and its highest filled level lies about 0.4 eV above the valence band); the same site from its first guess, 0.13 eV higher (its largest move is O's 1.59 Å, its shortest new contact is O–O at 1.29 Å and its highest filled level lies about 0.6 eV above the valence band); the same site from a starting structure with an anion in the empty site, 0.22 eV higher (its largest move is O's 1.46 Å, its shortest new contact is O–O at 1.29 Å and its highest filled level lies about 0.5 eV above the valence band); the same site from a starting structure with an anion in the empty site, 0.58 eV higher; the same site from a starting structure with bonded anions, 0.83 eV higher; the same site from a starting structure with bonded anions, 0.93 eV higher."]}, "run_times": {"this_property": ["The learned potential PET-OMat, relaxations of a supercell with a vacancy (119 atoms, 1 defect position): 3.0 min on 16 vCPUs (Intel Xeon).", "r²SCAN relaxation in a fixed cell, 27 runs (6 k-points): from 90 s (120 atoms, 6 steps) to 4.9 min (119 atoms, 17 steps) on 16 vCPUs (Intel Xeon), summing to 91 min.", "r²SCAN single point, 32 runs: from 16 s (24 atoms, 60 k-points) to 4.2 min (119 atoms, 12 k-points, spin-polarised) on 16 vCPUs (Intel Xeon), summing to 58 min.", "r²SCAN single point (24 atoms, 30 k-points): 19 s on 4 vCPUs (Intel Xeon).", "Together these used 41 vCPU-hours.", "Its runs, timed or not, include those on the perfect crystal, but not any shared ones behind its element's energy."]}}